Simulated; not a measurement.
{"formula": "IrAs2", "space_group": "P2_1/c", "property": "an insulator's quasiparticle gap, as photoemission measures it", "method": {"name": "a repeat of G₀W₀, starting from the crystal as relaxed in r²SCAN", "program": "VASP 6.6.1", "settings": {"start": "r²SCAN"}, "as_run": ["G₀W₀ was repeated only on a coarser k-mesh and with the smaller bases, with no estimate of the repeat's own error. The corrections for finer meshes and for the largest basis are our DFT code's in both results, and are unchecked."], "by_quantity": ["band gap, least direct gap: G₀W₀ from r²SCAN"], "the_first_calculation_in_general": "One step of many-body perturbation theory corrects a starting functional's band edges for screened exchange and correlation. Excitons, phonons and spin–orbit coupling, which usually lower absorption edges, are left out. Started from r²SCAN it averaged 0.1 eV above 24 simple solids' measured gaps, and started from HSE06 0.3, scattering by 0.2. From r²SCAN, shallow filled d levels left gaps too narrow, by 1.4 eV in CuCl and 0.5 in ZnO, probably partly because our basis is incomplete. Our DFT code calculates the quasiparticle levels. Our own scripts extrapolate them in plane waves and k-points, interpolate the corrections onto the crystal's denser bands, and for heavy atoms may estimate spin–orbit coupling from its effect in r²SCAN."}, "notes": ["VASP repeated G₀W₀ from r²SCAN on the ground state's structure, with its own PAW files, on 4 k-points. VASP also repeated the runs that extrapolate the basis, up to a cutoff of 165 eV in the screening, on a coarse mesh. The corrections for finer meshes and higher cutoffs are our DFT code's."], "caution": "Some of these results are doubtful; see the notes after them.", "values": {"band_gap_by_G₀W₀_from_r²SCAN_in_eV": 1.25, "least_direct_gap_by_G₀W₀_from_r²SCAN_in_eV": 1.62, "excess_of_the_least_direct_gap_over_the_band_gap_by_G₀W₀_from_r²SCAN_in_eV": 0.37}, "structure": {"cell": {"a": 6.09, "b": 6.097, "c": 6.189, "beta": 112.89}, "sites": [["Ir", "4e", 0.2275, 0.0004, 0.2085], ["As", "4e", 0.1616, 0.1291, 0.8161], ["As", "4e", 0.3456, 0.6256, 0.1265]], "relaxed_in": "r²SCAN", "starting_structure": "a measured one from the Crystallography Open Database"}, "notes_on_the_results": {"notes": ["Band gap by G₀W₀: 1.25 eV with VASP's runs in place of those of our DFT code, against 1.21 from our DFT code alone. The least direct gap is 1.62 eV, against 1.53.", "G₀W₀ was repeated only on a coarser k-mesh and with the smaller bases, with no estimate of the repeat's own error. The corrections for finer meshes and for the largest basis are our DFT code's in both results, and are unchecked."]}, "run_times": {"this_calculation": ["VASP, G₀W₀@r²SCAN quasiparticle energies with their ground state, 3 runs (12 atoms, 4 k-points): from 8.4 min (640 bands, 105 eV screening cutoff) to 24 min (1,152 bands, 165 eV screening cutoff) on 16 vCPUs (AMD EPYC), summing to 43 min."]}}